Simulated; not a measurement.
{"formula": "YFe2C2", "space_group": "Fddd", "property": "Bader charges", "method": {"name": "r²SCAN, with Bader's analysis of the density", "program": "our DFT code", "known_error": "In our tests on over 100 crystals, our DFT code's and VASP's mean charges of an element differed by 0.01 e in the median, and by about 0.3 e at most, in perchlorates, where our DFT code's match a calculation with all the electrons."}, "notes": ["A Bader charge is not an oxidation state: in a salt it's usually smaller, and in an alloy it also counts how the atoms share the space.", "Our own script averages the atoms' charges, and gives any maximum of the density on a bond between two like atoms of a non-metal or metalloid to those atoms.", "Electrons between the atoms, as in an electride, count as an atom's unless the density has a maximum there.", "The remaining notes are on the crystal's structure and ground state.", "r²SCAN puts the magnetic metals Cr, Fe and Co too low in energy beside many of their compounds, so one that has been made can seem unstable, most of all where that element is among its competing phases."], "values": {"mean_charges_e": {"Y": 1.72, "Fe": 0.46, "C": -1.32}, "mean_basin_volumes_Å3": {"Y": 13.6, "Fe": 9.9, "C": 11.0}}, "structure": {"origin_choice": 2, "cell": {"a": 5.907, "b": 8.37, "c": 8.938}, "sites": [["Y", "8a", 0.125, 0.125, 0.125], ["Fe", "16g", 0.125, 0.125, 0.4911], ["C", "16f", 0.125, 0.4381, 0.125]], "relaxed_in": "r²SCAN", "starting_structure": "a calculated one from the Alexandria database"}, "ground_state": {"method": "r²SCAN", "program": "our DFT code", "energy_above_hull_meV_per_atom": 121, "magnetic_order": "none"}, "run_times": {"this_property": ["Our DFT code, r²SCAN single point with Bader charges (10 atoms, 768 k-points): 27 s on 4 vCPUs (AMD EPYC)."]}}